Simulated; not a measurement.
{"formula": "Sr6Bi2SbP", "space_group": "P2_1/c", "property": "spin–orbit splittings at the band edges", "method": {"name": "r²SCAN with spin–orbit coupling", "program": "dft", "known_error": "In our tests on 11 semiconductors with no atom heavier than tellurium, r²SCAN's split-off energies were typically 5% under the measured ones (in Carrier and Wei, arXiv:cond-mat/0403409), while its gaps are usually too narrow, and its spin splittings have had only one test against measurement (Sakano et al., arXiv:1205.3005)."}, "notes": ["The bands, and so the gap, were made self-consistent with spin–orbit coupling, with no atom moved.", "The crystal has an inversion, which with time reversal keeps every level twofold, so no band's spins are split.", "The remaining notes are on the crystal's structure and ground state.", "Without spin–orbit coupling, the gap in r²SCAN+rVV10 of a compound of Pb, Bi or Po can be far wider than the real one, as it is in PbTe and Bi₂Te₃.", "With spin–orbit coupling a gap in r²SCAN+rVV10 is usually too narrow, so it needn't be nearer the real one than the gap without."], "values": {"r²SCAN_gap_without_the_coupling_eV": 0.99, "r²SCAN_gap_with_the_coupling_eV": 0.78, "valence_top_at": "Γ", "conduction_bottom_at": "Γ", "valence_spin_splitting_meV": 0, "valence_spin_splitting_coefficient_α_eV_Å": 0, "conduction_spin_splitting_meV": 0, "conduction_spin_splitting_coefficient_α_eV_Å": 0}, "structure": {"cell": {"a": 8.026, "b": 8.592, "c": 13.94, "beta": 124.91}, "sites": [["Sr", "4e", 0.1341, 0.182, 0.438], ["Sr", "4e", 0.2558, 0.7004, 0.4325], ["Sr", "4e", 0.3921, 0.0618, 0.2594], ["Bi", "4e", 0.2242, 0.0768, 0.7485], ["Sb", "2a", 0, 0, 0], ["P", "2d", 0.5, 0, 0.5]], "relaxed_in": "r²SCAN+rVV10", "starting_structure": "a calculated one from the Alexandria database"}, "ground_state": {"method": "r²SCAN+rVV10", "program": "dft", "energy_above_hull_meV_per_atom": 45, "magnetic_order": "none"}, "notes_on_the_results": {"notes": ["Without the coupling, neither edge is a threefold level that lies clear of the other bands, so no split-off energy is given."]}, "run_times": {"this_property": ["r²SCAN single point (20 atoms, 12 k-points): 18 s on 4 vCPUs (AMD EPYC).", "r²SCAN single point (20 atoms, 60 k-points): 15 s on 16 vCPUs (AMD EPYC).", "r²SCAN single point with band energies, 2 runs (20 atoms, 36 k-points): 12 s (bands at 5 k-points) and 36 s (bands at 84 k-points) on 16 vCPUs (AMD EPYC).", "r²SCAN+SOC single point with band energies (20 atoms, 24 k-points, with a search for the band edges over many further k-points): 39 s on 16 vCPUs (AMD EPYC).", "Together these used 28 vCPU-minutes."]}}